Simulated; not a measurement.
{"material": "amorphous Er₀.₈Ba₀.₂O₀.₈₅N₀.₃₇ on GaN", "family": "amorphous insulators on GaN and silicon carbide", "design": {"channel": "GaN", "host": "Er", "guest": "Ba", "share": 0.2, "nitrogen": 0.3}, "what": "band alignment of amorphous Er₀.₈Ba₀.₂O₀.₈₅N₀.₃₇ on GaN(0001)", "method": "The line-up is the mean of 10 stacks in r²SCAN, and the insulator's edges are the median of 6 vibrating cells in dielectric-dependent PBE0. All were quenched with the learned potential PET-MAD. The channel's edges are HSE06's, with spin–orbit coupling. The code is our DFT code, but for the channel's lattice and spin–orbit shift and the permittivity, which are VASP's. The interfaces are abrupt, with no interlayer. A stack has a gap if r²SCAN gives it over 0.3 eV at its one k-point. The others are averaged in, and the barriers are unsound if they are the majority. The optical permittivity is from r²SCAN in VASP.", "check_against_measurements": {"summary": "Barriers for holes were compared with 18 photoemission values from three groups, mostly of simple oxides on GaN. A change of insulator within one group's values was 0.63 eV off, against 1.03 eV for predicting no change, but among the metal oxides alone it was hardly better than predicting no change. Barriers for electrons failed the same check (1.6 eV off, no better than no change), and oxynitrides, the interface's own dipole and the other properties are unchecked.", "properties": {"barrier for holes": {"bar": "missed, with an error in a change of 0.63 eV, where 0.5 was allowed and predicting no change gives 1.03", "least_change_taken_as_resolved": "0.65 eV"}}, "failed": {"barrier for electrons": "an error in a change of 1.63 eV, against a bar of 0.50 and 1.60 for predicting no change"}}, "known_limit": "Against 12 measured cases on GaN and SiC, ten of this method's conduction edges were within about 0.8 eV, as often high as low. MgO's was about 3 eV too low, and that of an oxide of Al and Ti 1.5 eV too high. So a change in the barrier for electrons between insulators was no better than predicting none. Where our DFT code holds a lanthanide's 4f shell in the core, it uses pslibrary's PAW files with an added f projector. That projector was set by agreement with VASP, so a repeat in VASP isn't wholly independent.", "caveats": ["The learned potential treated Er as Y. DFT has Er with its 4f shell in the core, so the edges leave out any 4f levels.", "By our own rule, a cell is partly crystallised if its cations' strongest Bragg peak is over half a perfect crystal's. Glassy ones have 0.15 to 0.4 of it, and some lie between.", "The hybrid's gaps of these glasses can miss those of real films by about 2 eV either way. Silica's is 9.9 eV against a measured 8.9 (Afanas'ev and Stesmans, 2000), and MgO's barriers on GaN are 2.3 eV for holes and 0.1 for electrons, against a measured 1.2 and 2.8 (Supardan and colleagues, 2019)."], "percent_of_stacks_with_a_gap": 70.0, "channel_gap_ev": 3.154, "values": {"electron_barrier_ev": 0.727, "hole_barrier_ev": -0.565, "insulator_gap_ev": 3.316, "density_g_cm3": 7.707, "optical_permittivity": 4.36}, "standard_errors_of_sampling": {"electron_barrier_ev": 0.125, "hole_barrier_ev": 0.133, "insulator_gap_ev": 0.055, "density_g_cm3": 0.084, "optical_permittivity": 0.032}, "partly_crystallised_but_counted_with_the_rest": {"stacks": "3 of 10", "cells_of_the_glass": "0 of 6"}, "definitions": "The barrier for holes is the channel's valence edge less the insulator's, and that for electrons is the insulator's conduction edge less the channel's. By our own rule, the glass's valence edge passes over one filled level for every 20 anions, which in oxides usually puts it 0.2 to 0.7 eV under the highest, and with nitrogen can put it further. Its conduction edge passes over up to as many empty levels that are spread over fewer than ten atoms.", "run_times": ["r²SCAN and HSE06 on the channel's crystal in our DFT code (4 atoms): 11 s on 16 vCPUs (Intel Xeon).", "melt, quench and vibrations of the glass with PET-MAD, 6 runs (100 atoms): 1,430 to 2,429 s each on 4 vCPUs (AMD EPYC).", "r²SCAN relaxation of the glass in our DFT code, 6 runs (100 atoms): 231 to 863 s each on 16 vCPUs (Intel Xeon).", "levels of the glass in our DFT code, once with HSE06 and twice with dielectric-dependent PBE0, 6 runs (100 atoms): 412 to 909 s each on 16 vCPUs (Intel Xeon).", "melt and quench of the insulator on the channel with PET-MAD, 10 runs (278 atoms): 721 to 1,579 s each on 16 vCPUs (AMD EPYC, Intel Xeon).", "r²SCAN relaxation of the stack in our DFT code, 10 runs (368 atoms): 763 to 2,109 s each on 16 vCPUs (Intel Xeon)."]}